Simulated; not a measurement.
{"formula": "YAg2Si2", "space_group": "I4/mmm", "property": "dilute substitutional solute", "of": {"solute": "As"}, "method": {"name": "r²SCAN supercell, relaxed in a fixed cell and corrected for its strain", "program": "dft", "known_error": "In pure non-magnetic metals, plain r²SCAN missed 22 measured heats of solution by 0.13 eV on average and up to 0.5, 32 changes of volume by 0.6 Å³ and up to 3.8, with transition metals' the worst, and 18 bindings with a vacancy by 0.07 eV and up to 0.2, and all three heats at saturation were 0.3 to 0.7 eV too high; no compound was checked."}, "notes": ["One atom of As took the place of one of Si or Ag or Y in a supercell of 50 atoms that repeats every 9.3 Å, and the atoms were relaxed in the fixed cell. Each of three unlike sites was calculated."], "caution": "Some of these results are doubtful; see the notes after them.", "structure": {"cell": {"a": 4.137, "c": 10.733}, "sites": [["Y", "2a", 0, 0, 0], ["Ag", "4d", 0, 0.5, 0.25], ["Si", "4e", 0, 0, 0.3937]], "relaxed_in": "r²SCAN", "starting_structure": "a calculated one from the Materials Cloud three-dimensional crystals database, as copied in the data set Massive Atomic Diversity"}, "values": {"replaces": "Si", "heat_of_solution_from_its_element_eV": -0.22, "chemical_potential_of_the_replaced_atom_for_that_heat_from_its_element_eV": -0.17, "heat_of_solution_at_saturation_eV": 1.48, "change_of_volume_Å3_per_solute_atom": 4.8}, "ground_state": {"method": "r²SCAN", "program": "dft", "energy_above_hull_meV_per_atom": 0, "magnetic_order": "none"}, "notes_on_the_results": {"notes": ["Its heat of solution on Si is −0.22 eV, counted from black As (space group Cmce, not its usual form), so dissolving it gives off heat. That is for the growth of the host that favours the solute most, with a chemical potential, counted from the element at 0 K, of −0.17 eV for Si, in equilibrium with elemental Ag and solid YAgSi from the Materials Project. The heat would be 1.61 eV on Ag and 2.43 eV on Y, in the growth that favours each. So those differences needn't be site preferences. The As prefers the site of Si to that of Ag by 1.91 eV where the host is grown poorest in Si, the site of Si to that of Ag by 1.66 eV where it is poorest in Ag, and the site of Si to that of Ag by 1.74 eV where it is poorest in Y. At saturation the heat on Si is 1.48 eV, with chemical potentials, counted from the elements at 0 K, of −1.54 eV for As and 0.00 eV for Si, in equilibrium with elemental Ag, elemental Si and solid YAs from the Materials Project. The higher the heat at saturation, the less dissolves.", "With the As on Si, relaxing moves the nearest atoms: 1 Si by 0.12 Å outwards; 4 Ag by 0.10 Å outwards. The As ends 0.08 Å off the site, and as nearest neighbours has 1 Si at 2.33 Å and 4 Ag at 2.72 Å. By the cell's stress and the host's bulk modulus, each atom of As would swell the crystal by 4.8 Å³, or 26% of a mean atom's volume. This state has no moments, and no run started with one on the solute.", "On Ag the As would change the volume by +5.9 Å³, and has 4 Si at 2.49 to 2.85 Å and 4 Ag at 2.95 to 2.98 Å. On Y it would change the volume by +5.5 Å³, ends 1.07 Å off the site, and has 4 Si at 2.63 Å, 2 Ag at 2.97 Å and 1 Y at 3.09 Å.", "No site between the atoms was calculated. Each cell was relaxed again after the As had been pushed 0.3 Å off its place, so that no symmetry could hold it. That lowered the cell's energy by 1.12 eV for the lone As on Y, and the results above are for that form. A lower form may still have been missed. Zero-point motion and the entropy of vibrations are left out."]}, "run_times": {"this_property": ["Choice of a supercell: 4 s on 16 vCPUs (AMD EPYC).", "r²SCAN single point, 11 runs: from 22 s (5 atoms, 1,960 k-points) to 3.8 min (50 atoms, 196 k-points) on 16 vCPUs (AMD EPYC), summing to 19 min.", "r²SCAN relaxation in a fixed cell, 10 runs (50 atoms, 18 k-points): from 23 s (4 steps) to 68 s (8 steps) on 16 vCPUs (AMD EPYC), summing to 7.2 min.", "Together these used 7.0 vCPU-hours.", "Its runs, timed or not, include those on the perfect crystal, but not any shared ones behind its elements' energies and its competing phases."]}}